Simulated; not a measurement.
{"formula": "CaPd3Si2", "space_group": "C2/m", "property": "plasma frequency and Fermi velocity", "method": {"name": "r²SCAN", "program": "The DFT code and BoltzTraP2 26.3.1", "known_error": "In our tests on 28 metals, its plasma frequencies missed the measured ones by 13% in the median and were mostly too high, most of all in the magnets Fe and FeSn, at 1.7 and 2.6 times the measured."}, "notes": ["BoltzTraP2 interpolated the bands from 1357 irreducible k-points. The sums over the Fermi surface are at 300 K, without spin–orbit coupling. The plasma frequency is Drude's, unscreened. All electrons are taken to have one mean free path λ, which isn't calculated. Correlations that make electrons heavier are left out."], "caution": "The crystal's structure or ground state is in some doubt; see the notes after the results.", "values": {"plasma_frequency_eV": 3.21, "rms_fermi_velocity_1e5_m_per_s": 4.15, "resistivity_times_mean_free_path_1e-16_ohm_m2": 21.1, "lowest_plasma_frequency_eV": 2.09, "highest_plasma_frequency_eV": 3.93, "resistivity_times_mean_free_path_along_best_axis_1e-16_ohm_m2": 14.3, "resistivity_times_mean_free_path_along_worst_axis_1e-16_ohm_m2": 42.5}, "structure": {"cell": {"a": 16.174, "b": 3.974, "c": 9.887, "beta": 107.96}, "sites": [["Ca", "2a", 0, 0, 0], ["Ca", "4i", 0.1568, 0, 0.6969], ["Pd", "2d", 0, 0.5, 0.5], ["Pd", "4i", 0.039, 0, 0.3273], ["Pd", "4i", 0.219, 0, 0.3944], ["Pd", "4i", 0.3223, 0, 0.0387], ["Pd", "4i", 0.3752, 0, 0.799], ["Si", "4i", 0.198, 0, 0.1299], ["Si", "4i", 0.3629, 0, 0.5528], ["Si", "4i", 0.4633, 0, 0.2241]], "relaxed_in": "r²SCAN", "starting_structure": "a calculated one from the Alexandria database"}, "ground_state": {"method": "r²SCAN", "program": "dft", "energy_above_hull_meV_per_atom": 25, "magnetic_order": "none"}, "notes_on_the_results": {"notes": ["The plasma frequency is 3.93 eV along b, 3.34 at 7° from a and 2.09 at 7° from the normal to the ab plane, with a root mean square of 3.21. On their own k-mesh, these sums have 0.39 states per eV and atom at the Fermi level.", "The resistivity times λ is 14.3 × 10⁻¹⁶ Ω m² along b, 20.5 at 5° from a and 42.5 at 5° from the normal to the ab plane, with a harmonic mean of 21.1.", "The remaining notes are on the crystal's structure and ground state.", "The crystal lies 25 meV per atom above another structure of this formula, one built by analogy with a form of NaPd₃Si₂, in space group Imm2."]}, "run_times": {"this_property": ["r²SCAN single point with band energies, 8 runs (18 atoms, 144 k-points): from 22 s (bands at 86 k-points) to 80 s (bands at 557 k-points) on 16 vCPUs (Intel Xeon), summing to 7.4 min.", "BoltzTraP2, band interpolation and Boltzmann transport, 4 runs (18 atoms, 9 bands): from 3 s (86 irreducible k-points) to 11 s (1,357 irreducible k-points) on 4 vCPUs (AMD EPYC), summing to 23 s.", "Together these used 2.0 vCPU-hours."]}}